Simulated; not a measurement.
{"formula": "LaAu3Al4", "space_group": "P4/mmm", "property": "Bader charges", "method": {"name": "r²SCAN, with Bader's analysis of the density", "program": "our DFT code", "known_error": "In our tests on over 100 crystals, our DFT code's and VASP's mean charges of an element differed by 0.01 e in the median, and by about 0.3 e at most, in perchlorates, where our DFT code's match a calculation with all the electrons."}, "notes": ["Sites are numbered by element in the order of the structure's list, and are given only where an element's atoms differ by 0.05 e or more.", "A Bader charge is not an oxidation state: in a salt it's usually smaller, and in an alloy it also counts how the atoms share the space.", "Our own script averages the atoms' charges, and gives any maximum of the density on a bond between two like atoms of a non-metal or metalloid to those atoms.", "Electrons between the atoms, as in an electride, count as an atom's unless the density has a maximum there.", "The values leave out spin–orbit coupling."], "structure": {"cell": {"a": 4.286, "c": 8.665}, "sites": [["La", "1a", 0, 0, 0], ["Au", "1b", 0, 0, 0.5], ["Au", "2h", 0.5, 0.5, 0.1613], ["Al", "4i", 0, 0.5, 0.3287]], "relaxed_in": "r²SCAN", "starting_structure": "a calculated one from the Alexandria database"}, "values": {"mean_charges_e": {"La": 1.65, "Au": -2.87, "Al": 1.74}, "charges_of_unlike_sites_e": {"Au1": -3.64, "Au2": -2.49}, "mean_basin_volumes_Å3": {"La": 22.2, "Au": 34.3, "Al": 8.5}}, "ground_state": {"method": "r²SCAN", "program": "our DFT code", "energy_above_hull_meV_per_atom": 1, "magnetic_order": "none"}, "run_times": {"this_property": ["Our DFT code, r²SCAN single point with Bader charges (8 atoms, 512 k-points): 24 s on 4 vCPUs (AMD EPYC)."]}}